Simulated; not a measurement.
{"formula": "OsAl2", "space_group": "I4/mmm", "property": "relaxed structure and ground state", "method": {"name": "optB86b-vdW", "program": "VASP 6.6.1", "in_general": "The crystal is relaxed with density functional theory in VASP, a plane-wave PAW code, using optB86b-vdW, a nonlocal van der Waals functional, with spin. DFT starts from a learned potential's guess (PET-MAD or PET-OMat) where that lies near the starting structure, and from the starting structure too where the guess goes far. A few collinear magnetic orders are tried wherever a moment survives, and the relaxation keeps the starting symmetry unless such an order lowers it. All this is at 0 K, for perfectly ordered crystals, without zero-point energy, spin–orbit coupling or a Hubbard U. VASP gives the energies, forces and stresses, and our own optimiser moves the atoms and the cell, with the stress corrected for the finite cutoff."}, "structure": {"cell": {"a": 3.173, "c": 8.308}, "sites": [["Os", "2a", 0, 0, 0], ["Al", "4e", 0, 0, 0.3383]], "relaxed_in": "optB86b-vdW", "starting_structure": "a calculated one from the Materials Project", "before_relaxation": {"space_group": "I4/mmm", "cell": {"a": 3.155, "c": 8.303}, "sites": [["Os", "2a", 0, 0, 0], ["Al", "4e", 0, 0, 0.3387]]}}, "values": {"volume_Å3_per_atom": 13.94, "density_g_per_cm3": 9.7, "formation_energy_eV_per_atom": -0.542, "band_gap_eV": 0.29, "least_direct_gap_eV": 1.21, "magnetic_order": "none"}, "notes_on_the_results": {"notes": ["Relaxed OsAl₂: space group I4/mmm, 3 atoms in the primitive cell, 13.94 Å³ per atom, 9.70 g/cm³", "Neighbours: Os has 10 Al (8 at 2.61 and 2 at 2.81 Å) and 4 Os at 3.17 Å. Al has 5 Os (4 at 2.61 and 1 at 2.81 Å) and 5 Al (4 at 2.68 and 1 at 2.69 Å).", "Formation energy: −0.542 eV per atom, from hcp Os (space group P6_3/mmc) and fcc Al (space group Fm-3m).", "Magnetism: no moments survive from a start with parallel spins.", "Band gap (optB86b-vdW): 0.29 eV, indirect, from a point near k = (0.22, 0.22, 0) to a point near k = (0.32, 0.32, 1). The least direct gap is 1.21 eV, at a point near k = (0.5, 0.36, 0.48). Here k is in the reciprocal axes of the conventional cell."]}, "run_times": {"this_calculation": ["VASP, optB86b-vdW single point, 2 runs (3 atoms): 16 s (128 k-points, spin-polarised, light settings) and 20 s (512 k-points) on 16 vCPUs (AMD EPYC).", "The learned potential PET-OMat, finite-difference Hessian to precondition DFT's relaxation, 2 runs (3 atoms): 9 to 12 s each on 4 vCPUs (AMD EPYC).", "VASP, optB86b-vdW relaxation, 2 runs (3 atoms, 3 steps): 32 s (200 k-points) and 49 s (512 k-points) on 16 vCPUs.", "VASP, optB86b-vdW single point with band energies (3 atoms, 512 k-points, bands at 392 k-points): 36 s on 16 vCPUs (AMD EPYC).", "Together these used 42 vCPU-minutes."]}}